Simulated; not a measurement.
{"formula": "La6YTe8", "space_group": "Fm-3m", "property": "electric field gradients and quadrupole couplings", "method": {"name": "r²SCAN+rVV10", "program": "dft", "known_error": "In our tests on 74 crystals, 83 quadrupole couplings of various elements lay typically 10% from the measured ones, and within 25% four times in five, though small ones can be far off."}, "notes": ["Spin–orbit coupling is left out, which can move the gradients at and beside Te. In our tests it moved some heavy elements' by next to nothing, and Bi's in Bi₂Se₃ by over half."], "caution": "Some of these results are doubtful; see the notes after them.", "structure": {"cell": {"a": 12.85}, "sites": [["La", "24d", 0, 0.25, 0.25], ["Y", "4a", 0, 0, 0], ["Te", "8c", 0.25, 0.25, 0.25], ["Te", "24e", 0.2453, 0, 0]], "relaxed_in": "r²SCAN+rVV10", "starting_structure": "a calculated one from the Alexandria database"}, "values": {"sites": null}, "ground_state": {"method": "r²SCAN+rVV10", "program": "dft", "energy_above_hull_meV_per_atom": 5, "magnetic_order": "none"}, "notes_on_the_results": {"notes": ["The gradients are for atoms at rest. Vzz is the tensor's principal value of largest size, in 10²¹ V/m², and η its asymmetry. C_Q is the size of eQVzz/h, for ¹³⁹La, which has spin 7/2 and Q = +206 mb (Stone, IAEA, INDC(NDS)-0833, 2021). A site's number counts its element's sites in the structure's order. None is given as a value, since a gradient at La didn't settle.", "The gradient at La didn't settle, since its Vzz of about +0.35 changes by 0.15 on a coarser mesh of k-points.", "Vzz at other sites: Y 0 by symmetry, Te1 0 by symmetry, Te2 +3.42.", "At another element's site that isn't called unsure, a coarser mesh of k-points may change the gradient by up to a quarter, or by 0.04 × 10²¹ V/m² where it is small."]}, "run_times": {"this_property": ["r²SCAN+rVV10 single point with electric field gradients, 2 runs (15 atoms): 14 s (6×6×6 k-mesh) and 17 s (7×7×7 k-mesh) on 16 vCPUs (AMD EPYC)."]}}